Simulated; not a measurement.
{"formula": "HfN", "space_group": "Fm-3m", "property": "the elastic constants, and the bulk, shear and Young's moduli", "method": {"name": "small strains, starting from the crystal as relaxed in revPBE", "program": "our DFT code", "run_in": "revPBE", "as_run": ["Our DFT code strained the relaxed crystal, in revPBE."], "in_general": "The cell is strained slightly along each independent direction, its atoms are relaxed, and the elastic constants are read from the stresses, in the ground state's own method and magnetic order. The moduli are Hill's means for a dense polycrystal at 0 K. They say how a perfect crystal gives at first, and nothing of when it yields or breaks. Our DFT code, VASP or ABINIT gives the forces and stresses, and our own scripts fit the constants to them. Outside our DFT code they also relax the atoms, and they correct VASP's stress for its cutoff."}, "notes": ["Our DFT code strained the relaxed crystal, in revPBE."], "values": {"bulk_modulus_in_GPa": 255, "shear_modulus_in_GPa": 147, "Young's_modulus_in_GPa": 369}, "structure": {"cell": {"a": 4.567}, "sites": [["Hf", "4a", 0, 0, 0], ["N", "4b", 0.5, 0.5, 0.5]], "relaxed_in": "revPBE", "starting_structure": "a measured one from the Crystallography Open Database"}, "notes_on_the_results": {"notes": ["Elastic constants in GPa (atoms relaxed under strains of about 2%): C₁₁ = 547, C₁₂ = 109, C₄₄ = 112.", "A polycrystal, by Hill's mean: bulk modulus 255 GPa, shear modulus 147 GPa, Young's modulus 369 GPa, Poisson's ratio 0.26."]}, "run_times": {"this_calculation": ["Our DFT code, revPBE relaxation in a fixed cell for the elastic constants, 2 runs (2 atoms, 25×25×25 k-mesh, 1 step): 5 to 7 s each on 16 vCPUs (Intel Xeon)."]}}